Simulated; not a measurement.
{"formula": "NbMnCo4", "space_group": "F-43m", "property": "plasma frequency and Fermi velocity", "method": {"name": "r²SCAN", "program": "The DFT code and BoltzTraP2 26.3.1", "known_error": "In our tests on 28 metals, its plasma frequencies missed the measured ones by 13% in the median and were mostly too high, most of all in the magnets Fe and FeSn, at 1.7 and 2.6 times the measured."}, "notes": ["BoltzTraP2 interpolated the bands from 104 irreducible k-points. The sums over the Fermi surface are at 300 K, without spin–orbit coupling. The plasma frequency is Drude's, unscreened. All electrons are taken to have one mean free path λ, which isn't calculated. Correlations that make electrons heavier are left out.", "These are the figures of the magnetic order that is given, and can change much with that order.", "The remaining notes are on the crystal's structure and ground state.", "r²SCAN puts the magnetic metals Cr, Fe and Co too low in energy beside many of their compounds, so one that has been made can seem unstable, most of all where that element is among its competing phases.", "r²SCAN can give a metal moments that are too large, or that the real one lacks, and can choose the wrong order."], "structure": {"cell": {"a": 6.674}, "sites": [["Nb", "4a", 0, 0, 0], ["Mn", "4c", 0.25, 0.25, 0.25], ["Co", "16e", 0.6244, 0.6244, 0.6244]], "relaxed_in": "r²SCAN", "starting_structure": "a calculated one from the Open Quantum Materials Database"}, "values": {"plasma_frequency_eV": 3.64, "rms_fermi_velocity_1e5_m_per_s": 2.73, "resistivity_times_mean_free_path_1e-16_ohm_m2": 11.1, "spin_polarisation_of_current_percent": 24}, "ground_state": {"method": "r²SCAN", "program": "dft", "energy_above_hull_meV_per_atom": 21, "magnetic_order": "ferrimagnetic"}, "notes_on_the_results": {"notes": ["The mean plasma frequency is 2.86 eV for the majority spin and 2.25 eV for the minority spin, which add in squares. In these sums the two spins have 0.29 and 0.55 states per eV and atom, with root-mean-square velocities of 3.68 and 2.08 × 10⁵ m/s. With one relaxation time, the current's spin polarisation is 24%, in favour of the majority spin."]}, "run_times": {"this_property": ["r²SCAN single point with band energies, 2 runs (6 atoms, 11×11×11 k-mesh, spin-polarised): 24 s (bands at 45 k-points) and 36 s (bands at 104 k-points) on 4 vCPUs (AMD EPYC).", "r²SCAN single point with band energies (6 atoms, 11×11×11 k-mesh, bands at 320 k-points, spin-polarised): 20 s on 16 vCPUs (AMD EPYC).", "BoltzTraP2, band interpolation and Boltzmann transport, 2 runs (6 atoms, 12 bands): 6 s (45 irreducible k-points) and 6 s (104 irreducible k-points) on 4 vCPUs (AMD EPYC).", "Together these used 10 vCPU-minutes."]}}